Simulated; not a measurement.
{"formula": "C15H12O2", "space_group": "P2_1", "property": "band gap", "method": {"name": "HSE06, without phonons or spin–orbit coupling, but for the values that name the coupling", "program": "dft", "known_error": "In our tests on crystals of molecules or rare-gas atoms, HSE06's gap was 2 to 4.6 eV narrower than our G₀W₀'s and 3.8 narrower than one measured band gap, though 0.3 above one edge of absorption."}, "notes": ["Coordinates of k are in the reciprocal axes of the conventional cell."], "structure": {"cell": {"a": 5.493, "b": 7.577, "c": 12.745, "beta": 93.88}, "sites": [["C", "2a", 0.0094, 0, 0.4621], ["C", "2a", 0.0156, 0.9548, 0.268], ["C", "2a", 0.0514, 0.8032, 0.1947], ["C", "2a", 0.0741, 0.0268, 0.8884], ["C", "2a", 0.1119, 0.163, 0.8184], ["C", "2a", 0.1085, 0.9861, 0.5649], ["C", "2a", 0.1132, 0.1221, 0.2171], ["C", "2a", 0.1295, 0.929, 0.3788], ["C", "2a", 0.1318, 0.5288, 0.0535], ["C", "2a", 0.2511, 0.8039, 0.1332], ["C", "2a", 0.2951, 0.6687, 0.0636], ["C", "2a", 0.3319, 0.9025, 0.5862], ["C", "2a", 0.3514, 0.8424, 0.4009], ["C", "2a", 0.3655, 0.1, 0.1818], ["C", "2a", 0.4522, 0.8298, 0.5038], ["H", "2a", -0.0053, 0.1528, 0.1468], ["H", "2a", 0.0093, 0.0405, 0.6281], ["H", "2a", 0.1119, 0.2363, 0.2691], ["H", "2a", 0.1643, 0.566, 0.5537], ["H", "2a", 0.18, 0.4746, 0.7261], ["H", "2a", 0.1653, 0.4225, -0.0007], ["H", "2a", 0.2051, 0.92, 0.8969], ["H", "2a", 0.2726, 0.1619, 0.7734], ["H", "2a", 0.4089, 0.8896, 0.6665], ["H", "2a", 0.3762, 0.2608, 0.4806], ["H", "2a", 0.445, 0.7811, 0.3379], ["H", "2a", 0.4535, 0.6752, 0.0177], ["O", "2a", 0.4214, 0.9403, 0.1397], ["O", "2a", 0.4778, 0.7117, 0.8152]], "relaxed_in": "r²SCAN+rVV10", "starting_structure": "a measured one from the Crystallography Open Database"}, "values": {"band_gap_eV": 4.89, "gap_type": "indirect, but nearly direct", "valence_top_at": "zone-boundary point k = (0.5, 0, 0)", "conduction_bottom_at": "zone-boundary point k = (0, 0, 0.5)", "least_direct_gap_eV": 4.91, "least_direct_gap_at": "zone-boundary point k = (0, 0, 0.5)", "band_gap_with_spin_orbit_eV": 4.89}, "ground_state": {"method": "r²SCAN+rVV10", "program": "dft", "energy_above_hull_meV_per_atom": 177, "band_gap_eV": 4.1, "magnetic_order": "none"}, "notes_on_the_results": {"notes": ["Spin–orbit coupling doesn't change the gap in r²SCAN on this structure, and so is taken not to change HSE06's.", "The remaining notes are on the crystal's structure and ground state.", "Its volume ends 8% smaller than in the measured structure from which it began. The calculation leaves out thermal and zero-point expansion."]}, "run_times": {"this_property": ["HSE06 single point with band energies (58 atoms, 18 k-points, bands at 8 k-points): 42 s on 16 vCPUs (AMD EPYC).", "r²SCAN single point, 2 runs (58 atoms): 13 s (24 k-points) and 16 s (72 k-points) on 16 vCPUs (AMD EPYC).", "r²SCAN single point with band energies, 2 runs (58 atoms, 24 k-points): 17 s (bands at 22 k-points) and 28 s (bands at 56 k-points) on 16 vCPUs (AMD EPYC).", "r²SCAN+SOC single point with band energies (58 atoms, 24 k-points, with a search for the band edges over many further k-points): 96 s on 16 vCPUs (AMD EPYC).", "Together these used 57 vCPU-minutes.", "Of these, the runs added for a study of the band edges with spin–orbit coupling (methods run: r²SCAN, r²SCAN+SOC) used 45 vCPU-minutes.", "A calculation may also rest on runs that weren't added for it."]}}